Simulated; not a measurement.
{"formula": "BaHgSe2", "space_group": "Pmc2_1", "property": "the band gap as a Kohn–Sham gap plus an explicit derivative discontinuity", "method": {"name": "the GLLB-SC potential, starting from the crystal as relaxed in r²SCAN+rVV10", "program": "GPAW 26.7.0", "run_in": "GLLB-SC", "in_general": "Kuisma and colleagues' potential (2010) models exact exchange, and jumps when an electron is added. It runs self-consistently on the ground state's structure, in any antiferromagnetic order, without spin–orbit coupling. Against measured gaps (Tran and Blaha's list, 2017), at measured cells, ours err by 0.35 eV without bias for 29 common s–p semiconductors. They average 0.8 eV too high for 19 wide-gap insulators, and 0.9 too low for four copper(I) compounds. GPAW gives the levels and the discontinuity, and our own scripts find the band edges. Any check in JDFTx uses pseudopotentials from an atomic solver of our own, since it can't read GPAW's files."}, "values": {"band_gap_in_GLLB-SC_in_eV": 1.66, "excess_of_the_least_direct_gap_over_the_band_gap_in_GLLB-SC_in_eV": 0.04}, "structure": {"cell": {"a": 4.374, "b": 14.906, "c": 7.608}, "sites": [["Ba", "2a", 0, 0.1012, 0], ["Ba", "2a", 0, 0.3916, 0.3201], ["Hg", "2b", 0.5, 0.1433, 0.5066], ["Hg", "2b", 0.5, 0.3515, 0.8395], ["Se", "2a", 0, 0.2263, 0.621], ["Se", "2b", 0.5, 0.0164, 0.2755], ["Se", "2b", 0.5, 0.2603, 0.1116], ["Se", "2b", 0.5, 0.4701, 0.6113]], "relaxed_in": "r²SCAN+rVV10", "starting_structure": "a measured one from the Crystallography Open Database"}, "notes_on_the_results": {"notes": ["Band gap in GLLB-SC, by GPAW, on the structure that r²SCAN+rVV10 gave: 1.66 eV, indirect, from a point near k = (0.05, 0, 0) to the zone-boundary point k = (0, 0.5, 0). At their nearest, the two edges' k-points lie 0.22 Å⁻¹ apart. The least direct gap is 1.70 eV, at the zone-boundary point k = (0, 0.5, 0). Here k is in the reciprocal axes of the conventional cell.", "The Kohn–Sham levels lie 1.13 eV apart, and the derivative discontinuity raises the empty ones by 0.53 eV.", "Band gap in r²SCAN+rVV10 itself, by our DFT code in the ground state: 1.16 eV, indirect, from a point near k = (0.05, 0, 0) to the zone-boundary point k = (0, 0.5, 0)."]}, "run_times": {"this_calculation": ["GPAW, GLLB-SC ground state and band-edge search (16 atoms, 24 k-points): 6.6 min on 16 vCPUs (Intel Xeon)."]}}